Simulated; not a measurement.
{"formula": "Ba2Pt3ZnGa4", "space_group": "P-4m2", "property": "plasma frequency and Fermi velocity", "method": {"name": "r²SCAN", "program": "The DFT code and BoltzTraP2 26.3.1", "known_error": "In our tests on 28 metals, its plasma frequencies missed the measured ones by 13% in the median and were mostly too high, most of all in the magnets Fe and FeSn, at 1.7 and 2.6 times the measured."}, "notes": ["BoltzTraP2 interpolated the bands from 252 irreducible k-points. The sums over the Fermi surface are at 300 K, without spin–orbit coupling. The plasma frequency is Drude's, unscreened. All electrons are taken to have one mean free path λ, which isn't calculated. Correlations that make electrons heavier are left out."], "values": {"plasma_frequency_eV": 4.21, "rms_fermi_velocity_1e5_m_per_s": 5.35, "resistivity_times_mean_free_path_1e-16_ohm_m2": 15.2, "lowest_plasma_frequency_eV": 2.82, "highest_plasma_frequency_eV": 4.75, "resistivity_times_mean_free_path_along_best_axis_1e-16_ohm_m2": 11.8, "resistivity_times_mean_free_path_along_worst_axis_1e-16_ohm_m2": 35.9}, "structure": {"cell": {"a": 4.496, "c": 10.497}, "sites": [["Ba", "2g", 0, 0.5, 0.2487], ["Pt", "1a", 0, 0, 0], ["Pt", "2g", 0, 0.5, 0.6223], ["Zn", "1b", 0.5, 0.5, 0], ["Ga", "1c", 0.5, 0.5, 0.5], ["Ga", "1d", 0, 0, 0.5], ["Ga", "2g", 0, 0.5, 0.8761]], "relaxed_in": "r²SCAN", "starting_structure": "a calculated one from the Alexandria database"}, "ground_state": {"method": "r²SCAN", "program": "dft", "energy_above_hull_meV_per_atom": 43, "magnetic_order": "none"}, "notes_on_the_results": {"notes": ["The plasma frequency is 4.75 eV in the ab plane and 2.82 along c, with a root mean square of 4.21. On their own k-mesh, these sums have 0.50 states per eV and atom at the Fermi level.", "The resistivity times λ is 11.8 × 10⁻¹⁶ Ω m² in the ab plane and 35.9 along c, with a harmonic mean of 15.2."]}, "run_times": {"this_property": ["r²SCAN single point with band energies (10 atoms, 216 k-points, bands at 50 k-points): 30 s on 4 vCPUs (AMD EPYC).", "r²SCAN single point with band energies, 4 runs (10 atoms, 216 k-points): from 17 s (bands at 105 k-points) to 40 s (bands at 320 k-points) on 16 vCPUs (AMD EPYC), summing to 2.1 min.", "BoltzTraP2, band interpolation and Boltzmann transport, 3 runs (10 atoms, 8 bands): from 4 s (105 irreducible k-points) to 5 s (252 irreducible k-points) on 4 vCPUs (AMD EPYC), summing to 14 s.", "Together these used 36 vCPU-minutes."]}}